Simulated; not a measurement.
{"formula": "Co4RhIr3", "space_group": "C2/m", "property": "Bader charges", "method": {"name": "r²SCAN, with Bader's analysis of the density", "program": "our DFT code", "known_error": "In our tests on over 100 crystals, our DFT code's and VASP's mean charges of an element differed by 0.01 e in the median, and by about 0.3 e at most, in perchlorates, where our DFT code's match a calculation with all the electrons."}, "notes": ["Sites are numbered by element in the order of the structure's list, and are given only where an element's atoms differ by 0.05 e or more.", "A Bader charge is not an oxidation state: in a salt it's usually smaller, and in an alloy it also counts how the atoms share the space.", "Our own script averages the atoms' charges, and gives any maximum of the density on a bond between two like atoms of a non-metal or metalloid to those atoms.", "Electrons between the atoms, as in an electride, count as an atom's unless the density has a maximum there.", "The values leave out spin–orbit coupling.", "The remaining notes are on the crystal's structure and ground state.", "r²SCAN puts the magnetic metals Cr, Fe and Co too low in energy beside many of their compounds, so one that has been made can seem unstable, most of all where that element is among its competing phases.", "r²SCAN can give a metal moments that are too large, or that the real one lacks, and can choose the wrong order."], "caution": "The crystal's structure or ground state is in some doubt; see the notes after the results.", "values": {"mean_charges_e": {"Co": 0.31, "Rh": 0.02, "Ir": -0.41}, "charges_of_unlike_sites_e": {"Co1": 0.38, "Co2": 0.24, "Ir1": -0.28, "Ir2": -0.48}, "mean_basin_volumes_Å3": {"Co": 10.4, "Rh": 12.8, "Ir": 15.7}}, "structure": {"cell": {"a": 16.957, "b": 2.648, "c": 4.532, "beta": 94.65}, "sites": [["Co", "4i", 0.1279, 0, 0.3729], ["Co", "4i", 0.2515, 0, 0.733], ["Rh", "2a", 0, 0, 0], ["Ir", "2d", 0, 0.5, 0.5], ["Ir", "4i", 0.3686, 0, 0.1271]], "relaxed_in": "r²SCAN", "starting_structure": "a calculated one from the Alexandria database"}, "ground_state": {"method": "r²SCAN", "program": "our DFT code", "energy_above_hull_meV_per_atom": 76, "magnetic_order": "antiferromagnetic", "kind_of_order_is_decided_in_this_method": false}, "notes_on_the_results": {"notes": ["The remaining notes are on the crystal's structure and ground state.", "The magnetic order is undecided, since the lowest states are too close to rank with confidence."]}, "run_times": {"this_property": ["Our DFT code, r²SCAN single point with Bader charges (16 atoms, 480 k-points, spin-polarised): 2.2 min on 16 vCPUs (AMD EPYC)."]}}